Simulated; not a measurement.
{"formula": "Pd2O3", "space_group": "Cmmm", "property": "magnetic moments under pressure", "method": {"name": "r²SCAN, from cells of slightly less and more volume with the shape and atoms relaxed, at 0 K", "program": "dft", "known_error": "In our tests of r²SCAN on three strongly magnetic metals, the net moment's fall with pressure was within 12% of the measured one in two of them, but three times too small in YFe₂, and in 29 crystals whose d ln m/d ln V was 1 or more, another meta-GGA found no magnetic order in half, and typically differed by a factor of two in the rest."}, "notes": ["The remaining notes are on the crystal's structure and ground state.", "Without a U, r²SCAN can turn an insulating oxide or halide with moments into a metal.", "r²SCAN can give a metal moments that are too large, or that the real one lacks, and can choose the wrong order."], "caution": "The crystal's structure or ground state is in some doubt; see the notes after the results.", "values": {"log_moment_slope_with_log_volume": null, "hydrostatic_bulk_modulus_GPa": 194}, "structure": {"cell": {"a": 7.366, "b": 10.049, "c": 3.07}, "sites": [["Pd", "2a", 0, 0, 0], ["Pd", "2b", 0.5, 0, 0], ["Pd", "4f", 0.25, 0.25, 0.5], ["O", "4j", 0, 0.1411, 0.5], ["O", "8p", 0.1993, 0.3716, 0]], "relaxed_in": "r²SCAN", "starting_structure": "a calculated one from the Open Quantum Materials Database"}, "ground_state": {"method": "r²SCAN", "program": "dft", "energy_above_hull_meV_per_atom": 0, "magnetic_order": "ferromagnetic", "kind_of_order_is_decided_in_this_method": false}, "notes_on_the_results": {"notes": ["With 2% less and more volume (steps of 0.02 in ln V), and the shape and atoms relaxed, in the same magnetic order, the pressure changes by +4.08 and −3.68 GPa, which is a bulk modulus of 194 GPa. Each 1% of volume changes a by 0.45%, b by 0.21% and c by 0.34%.", "The moments are too weak for a slope, at 0.048 μB per atom. From the squeezed cell to the stretched one, the integral of the spin density's size is 0.046, 0.048 and 0.049 μB per atom.", "The remaining notes are on the crystal's structure and ground state.", "The magnetic order is undecided, since the lowest states are too close to rank with confidence."]}, "run_times": {"this_property": ["r²SCAN relaxation in a fixed cell, 6 runs (10 atoms, 784 k-points, spin-polarised): from 11 s (2 steps) to 32 s (4 steps) on 16 vCPUs, summing to 1.9 min."]}}